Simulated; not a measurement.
{"formula": "InAs", "space_group": "F-43m", "property": "the electronic and static permittivities, Born charges and optical vibrations at Γ", "method": {"name": "the dielectric response, starting from the crystal as relaxed in r²SCANh", "program": "our DFT code", "as_run": ["Our DFT code calculated the response to a field and the vibrations at Γ by perturbation theory in r²SCANh, for the relaxed crystal."], "in_general": "Perturbation theory gives the electronic permittivity and, except in most magnets, the Born charges. Where it can't take the ground state's functional, another stands in. Harmonic vibrations give the ions' part. Against measurements, r²SCAN's electronic permittivity was typically 5% off (HSE06's 2%), at worst 31% high or 66% low, and the top frequency 3%. Across 120 crystals, r²SCAN's static permittivity was typically 4% off below 20, and 21% above. Our DFT code gives the electrons' response and force constants. A repeat uses VASP. Our own scripts take slopes where runs give only forces or Berry phases, impose symmetry and sum rules, find the modes, and apply Gonze and Lee's formulas."}, "notes": ["Our DFT code calculated the response to a field and the vibrations at Γ by perturbation theory in r²SCANh, for the relaxed crystal."], "caution": "Some of these results are doubtful; see the notes after them.", "structure": {"cell": {"a": 6.091}, "sites": [["In", "4a", 0, 0, 0], ["As", "4c", 0.25, 0.25, 0.25]], "relaxed_in": "r²SCANh", "starting_structure": "a measured one from the Crystallography Open Database"}, "values": {"electronic_permittivity": null, "static_permittivity": null, "refractive_index": null, "birefringence": null, "lowest_optical_vibration_at_Γ_in_cm⁻¹": null, "highest_vibration_at_Γ_without_the_longitudinal_shift_in_cm⁻¹": null, "highest_vibration_at_Γ_with_the_longitudinal_shift_in_cm⁻¹": null}, "notes_on_the_results": {"notes": ["This tool's values are printed only as calculated, and are too unsure to count as results. The response to a field didn't converge with the k-points of our usual mesh, nor with those of a finer one.", "Electronic permittivity ε∞, with the ions held: 11.47. Well below the gap and above the vibrations, the mean gives a refractive index of 3.387.", "Born charges in e, as means over directions: In +2.62, As −2.62.", "Static permittivity, with the ions free and the cell held: 14.4. The ions' part comes from the vibration at 214 cm⁻¹, whose kinetic energy is 61% As and 39% In.", "Optical vibrations at Γ, without the longitudinal shift, in cm⁻¹: 214* (×3). Those marked * are infrared-active. With the field that a long polar wave brings, the highest frequency in any direction is 239 cm⁻¹."], "on_the_method": {"caveats": ["This tool's values are printed only as calculated, and are too unsure to count as results."]}}, "run_times": {"this_calculation": ["Our DFT code, r²SCANh DFPT Γ-point phonons with their ground state (2 atoms, 9×9×9 k-mesh): 58 s on 32 vCPUs (AMD EPYC).", "Our DFT code, r²SCANh single point (2 atoms, 5×5×5 k-mesh): 4 s on 16 vCPUs (Intel Xeon).", "Our DFT code, r²SCANh DFPT permittivity and Born charges with their ground state, 2 runs (2 atoms): 13 s (5×5×5 k-mesh) and 49 s (8×8×8 k-mesh) on 16 vCPUs (Intel Xeon).", "Together these used 49 vCPU-minutes."]}}